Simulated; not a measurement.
{"formula": "Ce2RhIn8", "space_group": "P4/mmm", "property": "plasma frequency and Fermi velocity", "method": {"name": "r²SCAN", "program": "The DFT code and BoltzTraP2 26.3.1", "known_error": "In our tests on 28 metals, its plasma frequencies missed the measured ones by 13% in the median and were mostly too high, most of all in the magnets Fe and FeSn, at 1.7 and 2.6 times the measured."}, "notes": ["BoltzTraP2 interpolated the bands from 1800 irreducible k-points. The sums over the Fermi surface are at 300 K, without spin–orbit coupling. The plasma frequency is Drude's, unscreened. All electrons are taken to have one mean free path λ, which isn't calculated. Correlations that make electrons heavier are left out.", "These are the figures of the magnetic order that is given, and can change much with that order.", "Where Ce's 4f states lie at the Fermi level, their correlation can make the real velocity and plasma frequency far lower.", "The remaining notes are on the crystal's structure and ground state.", "r²SCAN leaves the 4f electron of trivalent Ce at the Fermi level, which can make an insulator a metal. A partly filled 4f shell has several states in r²SCAN, and a calculation can end in one that is up to 0.1 eV per atom above the lowest.", "r²SCAN can give a metal moments that are too large, or that the real one lacks, and can choose the wrong order."], "values": {"plasma_frequency_eV": 3.39, "rms_fermi_velocity_1e5_m_per_s": 4.61, "resistivity_times_mean_free_path_1e-16_ohm_m2": 22.0, "lowest_plasma_frequency_eV": 2.36, "highest_plasma_frequency_eV": 3.8, "resistivity_times_mean_free_path_along_best_axis_1e-16_ohm_m2": 18.2, "resistivity_times_mean_free_path_along_worst_axis_1e-16_ohm_m2": 37.3}, "structure": {"cell": {"a": 4.695, "c": 12.225}, "sites": [["Ce", "2g", 0, 0, 0.3073], ["Rh", "1a", 0, 0, 0], ["In", "2e", 0, 0.5, 0.5], ["In", "2h", 0.5, 0.5, 0.3059], ["In", "4i", 0, 0.5, 0.1201]], "relaxed_in": "r²SCAN", "starting_structure": "a measured one from the Crystallography Open Database"}, "ground_state": {"method": "r²SCAN", "program": "dft", "energy_above_hull_meV_per_atom": 0, "magnetic_order": "antiferromagnetic"}, "notes_on_the_results": {"notes": ["The plasma frequency is 3.80 eV in the ab plane and 2.36 along c, with a root mean square of 3.39. On their own k-mesh, these sums have 0.51 states per eV and atom at the Fermi level.", "The resistivity times λ is 18.2 × 10⁻¹⁶ Ω m² in the ab plane and 37.3 along c, with a harmonic mean of 22.0."]}, "run_times": {"this_property": ["r²SCAN single point with band energies, 15 runs (22 atoms, 192 k-points, spin-polarised): from 76 s (bands at 24 k-points) to 8.7 min (bands at 320 k-points) on 16 vCPUs, summing to 66 min.", "BoltzTraP2, band interpolation and Boltzmann transport, 6 runs (22 atoms, 26 bands): from 3 s (24 irreducible k-points) to 31 s (1,800 irreducible k-points) on 4 vCPUs (Intel Xeon), summing to 59 s.", "Together these used 18 vCPU-hours."]}}